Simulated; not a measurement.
{"formula": "TaFe5", "space_group": "Cmmm", "property": "magnetic ground state among collinear orders", "method": {"name": "r²SCAN", "program": "dft", "known_error": "On metals of V to Ni other than oxides and halides in our tests, it told rightly whether a magnet has a net moment or is an antiferromagnet in 82 of 96, made strong magnets' net moments 14% too large on average, and gave moments to 13 of 22 that have no magnetic order. Its competing phases and elements may have used any of our builds. Put on one zero, their energies agreed within 0.13 meV per atom in nine of ten, but about one magnetic run in fifty ended in another state."}, "notes": ["The moments are spins alone, and a site's is that within a sphere whose radius is about 0.4 of its atom's shortest bond.", "A label such as Fe1 counts that element's sites, in the structure's order.", "The values with spin–orbit coupling rest on a further run, with no atom moved and the spins started along c. All the others leave it out.", "Moments that are too large can reverse the polarisation's sign, as they do in iron.", "r²SCAN puts the magnetic metals Cr, Fe and Co too low in energy beside many of their compounds, so one that has been made can seem unstable, most of all where that element is among its competing phases.", "In our tests r²SCAN made most magnetic metals' net moments too large, a few by over half. A weak moment can be several times too large, and even a large one may not be real."], "caution": "Some of these results are doubtful; see the notes after them.", "structure": {"cell": {"a": 3.034, "b": 12.249, "c": 4.05}, "sites": [["Ta", "2a", 0, 0, 0], ["Fe", "2c", 0.5, 0, 0.5], ["Fe", "4i", 0, 0.3277, 0], ["Fe", "4j", 0, 0.1681, 0.5]], "relaxed_in": "r²SCAN", "starting_structure": "a calculated one from the Alexandria database"}, "values": {"magnetic_order": "ferrimagnetic", "kind_of_order_is_decided_in_this_method": true, "net_moment_μB_per_formula_unit": 10.79, "magnetisation_T": 1.67, "site_moments_μB": {"Ta": -0.57, "Fe1": 1.94, "Fe2": 2.5, "Fe3": 2.75}, "spin_polarisation_at_fermi_level_percent": -11, "with_spin_orbit": {"sizes_of_spin_moments_μB": {"Ta": 0.57, "Fe": {"from": 1.95, "to": 2.75}}, "net_spin_moment_μB_per_formula_unit": 10.79}, "without_it_on_the_same_k_points": {"sizes_of_spin_moments_μB": {"Ta": 0.58, "Fe": {"from": 1.94, "to": 2.75}}, "net_spin_moment_μB_per_formula_unit": 10.77}, "list_of_orders": [{"order": "parallel spins on Fe1, Fe2 and Fe3 with Ta opposed", "energy_meV_per_magnetic_atom": 0}, {"order": "spins opposed in all of the Fe2–Fe2 pairs at 2.44 Å, all of the Fe3–Fe3 pairs at 2.52 Å, none of the Fe2–Fe3 pairs at 2.53 Å and none of the Fe1–Fe3 pairs at 2.56 Å", "energy_meV_per_magnetic_atom": 135}, {"order": "spins opposed in none of the Fe2–Fe2 pairs at 2.44 Å, none of the Fe3–Fe3 pairs at 2.52 Å, half of the Fe2–Fe3 pairs at 2.53 Å and none of the Fe1–Fe3 pairs at 2.56 Å", "energy_meV_per_magnetic_atom": 141}]}, "ground_state": {"method": "r²SCAN", "program": "dft", "energy_above_hull_meV_per_atom": 49}, "notes_on_the_results": {"notes": ["By their coarse meshes of k-points, the list's energies can be several meV off.", "The polarisation is averaged over about 0.1 eV, and is negative since it favours the minority spin.", "The crystal lies 49 meV per atom above another structure of this formula, one from Alexandria in space group F-43m.", "This is the lowest state found from 33 collinear starts. The list's distances and energies, per Fe, are from rougher runs with fewer k-points, on the structure relaxed from parallel spins. With the two compared states relaxed and with the full k-points, the best other state whose large spins aren't parallel lies 129 meV per Fe higher. The list leaves out further states, from +169 up."]}}